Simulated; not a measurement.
{"title": "Selective deposition: a molecule's loss from a full layer of SiMe₃(NMe₂) [(dimethylamino)trimethylsilane] on Mo(110), with half a layer of O in threefold hollows (2×1), by heat", "notation": "A star marks what is bound to the surface. Where an atom or a bond is called the face's, it may be the layer's.", "scope": "Only a few sorts of loss were searched, and “the by-product” is whatever leaves the layer. The molecule's going back as it came isn't among them. What a scission leaves on the metal wasn't followed further.", "series": [{"series": "Selective deposition: a molecule's loss from a layer of SiMe₃(NMe₂) [(dimethylamino)trimethylsilane] on each surface, by heat", "what_changes": "the surface"}, {"series": "Selective deposition: a molecule's loss from a layer of each inhibitor on Mo(110), with half a layer of O in threefold hollows (2×1), by heat", "what_changes": "the inhibitor"}], "method": {"slab": "The slab was cut from the bulk crystal, with 4 atomic layers. The lowest 2 are held at the bulk's places. Its pattern was then repeated in a wider cell. It carries a layer of SiC₃H₉ and C₂H₆N from SiMe₃(NMe₂), held by Si–O bonds (SiMe₃(NMe₂) → SiC₃H₉* + C₂H₆N*), with 2 in the cell, or 1.1 per nm². Learned potentials proposed that packing, and it's full by our own criterion. For each sort of loss up to three molecules were tried, from the half that the potential finds better held (or the nearest pairs, for a disulfide), and the easiest is given. A weaker one may go sooner, and the last ones later. For this record DFT relaxed all but the 52 held atoms of the slab's 161 (Mo₁₀₄Si₂C₁₀H₃₀N₂O₁₃), in a periodic cell of 13.70 by 14.32 Å at 112° (1.82 nm²) that is 27.5 Å high.", "dft": "Plane-wave PAW DFT, with a cutoff of 540 eV (around which the plane waves fade out), a 2×2 mesh of k-points shifted from Γ by 0.5 and 0.5 of a step, Gaussian smearing of 0.2 eV and a dipole correction. Structures were converged on r²SCAN+rVV10's own forces, to 0.03 eV/Å unless a doubt says otherwise, by our optimiser, in which a learned potential only chooses the next point. Each energy is then a single point with a search for lower electronic states, magnetic ones included. The values in optB88-vdW, rev-vdW-DF2 and RPBE are such single points on r²SCAN+rVV10's structures, and not those methods' own minima or saddles. RPBE has no dispersion term, so can put a state that dispersion binds, as it does a large adsorbed molecule, far too high.", "search_for_reactions": "The sorts of reaction were chosen by rule, from the molecule's groups and the face's sites. Each was searched with the potential PET-MAD (PET-MAD-S 1.6, learned from r²SCAN without spin), with D3(BJ) added, from many conformers at a few sites of each kind, by climbing from half-made bonds and by driving them. DFT followed the likeliest paths of the likeliest sorts, going by their tops and by how firmly their products are held. A product is its own path's, and a lower one may lie at another site. A saddle has a negative curvature in DFT, and was followed down on both sides. No barrier was searched for between the layer and a path's own start. A lower path, or another reaction altogether, may exist.", "warnings": "The optimiser's points go through the program's interface for dynamics, which can warn of a trajectory's energy whenever the search jumps to an unrelated structure. A real change of electronic state at a given structure shows against its single point, and is then listed as a doubt.", "states": "All of these are r²SCAN+rVV10's, unless a key names another method. An atom's number is its place in the cell, and a bonded neighbour is any atom within about 1.3 times the sum of the covalent radii, which at a saddle can be a mere contact. Energies count from the surface before the step, with any arriving gas far away. An imaginary wavenumber is from DFT's curvature along a direction that the optimiser's model gave, so its size is a lower limit. Atoms' moments are Hirshfeld's. The dipole is the whole cell's, and is positive where its positive end is on top. Positions are those of the molecule and the atoms that hold it, with the vacuum along +z."}, "known_errors": ["This method's transition states missed our check against measurements: r²SCAN+rVV10 put 18 of 19, mostly of small molecules on silicon and metals, lower against the gas than experiments do, and was off by 0.38 eV on average (76% of their mean size, or 3.7 decades in a rate at 250 °C), and rev-vdW-DF2 by 0.30 eV (59%). A second check judged r²SCAN+rVV10's mean errors by pass marks that we fixed beforehand. Its measurements are mostly of small molecules, and its desorptions mostly of weakly bound ones, near 200 K. The 55 free-energy barriers to desorption from metals were 22% off, mostly too high, which passes, but is no better than guessing one value for all (rev-vdW-DF2 was 30% off, mostly too low, and misses). Without Au and Ag r²SCAN+rVV10's error is 32%, which would miss. The 31 on bare oxides and graphite were 18% off, which passes (rev-vdW-DF2 was 29% off, and misses). The 20 prefactors of desorption were 1.5 decades off, mostly too high, which only just passes, but is no better than guessing one value for all. The 16 free-energy barriers to a first reaction on metals were 26% off, mostly too low, which misses (rev-vdW-DF2 was 26% off, mostly too low, and misses). The 14 free-energy barriers to a layer's decomposition on metals were 51% off, mostly too high, which misses, and is no better than guessing one value for all (rev-vdW-DF2 was 50% off, and misses). The worst was four times too high, in a perfect layer that left its fragments no free site, and 3 more layers gave no value. The 10 chances that a precursor reacts at a collision were 4.2 decades off, too high in 8, which misses, and is no better than guessing one value for all (rev-vdW-DF2 was 4.0 decades off, too high in 8, and misses). About half of those references are our estimates from the dose that saturates a face, whereas the calculation is for its best site. The 12 chances that H₂ or CH₄ reacts at a collision with a metal were 1.6 decades off, too high in 12, which passes (rev-vdW-DF2 was 1.0 decades off, too high in 10, and passes). The 43 full layers' densities were 27% off, which misses. On metals the outcome was right for 42 of 43 molecules that react on heating, and 18 of 27 that leave whole, which misses. Another 5 of its slowest cases hadn't ended. No rate was checked for a precursor of Mo, Ru or Hf, on a native oxide, or for any precursor on a layer.", "Outside the rates, energies are electronic ones, extrapolated to no smearing, with no zero-point, thermal or entropy terms and no spin–orbit coupling. They hold for this slab and coverage, and the slab's size wasn't varied for this case.", "The layer is one small, perfect patch, and its neighbours' rearranging adds noise to every energy. A molecule beside a gap, a step or an earlier loss may go much sooner. One that has made further bonds to the face or to its neighbours, which this layer leaves out, may go much later.", "These are calculated steps on ideal slabs, and no forecast of whether or where a film grows, even where the methods agree. A rule that we built on such steps called 22 of 50 published cases of selective deposition rightly (44%), where always saying “no selectivity” gets 25."], "doubts": ["The pattern of O is borrowed from W(110).", "Only the scission of one of each molecule's Si–C bonds was searched. Its other bonds may part far sooner.", "Some of these results are doubtful; see the notes after them."], "reactions": [{"sort": "Si–C scission", "equation": "C₃H₉Si* → CH₃* + C₂H₆Si*", "reacting_bonds": {"where_the_path's_search_began": "with the C brought to a Mo atom bonded to ten Mo and two O, for the first molecule that was tried", "bonds_to_break": ["Si140–C141"], "pairs_that_the_search_drew_together": ["C141–Mo101"]}, "outcome": "Two saddles were found on the path.", "doubts": ["Some of these results are doubtful; see the notes after them."], "values": [{"quantity": "energy of the highest saddle, from the surface before it", "eV": {"r²SCAN+rVV10": 2.3, "optB88-vdW": 2.28, "rev-vdW-DF2": 2.2, "RPBE": 2.47}, "agreement": "The slab's 3 methods with dispersion agree on the sign, and span 0.10 eV, or 4% of r²SCAN+rVV10's value. RPBE, without dispersion, has the same sign as r²SCAN+rVV10."}, {"quantity": "reaction energy with all the products on the surface, from the surface before it", "eV": {"r²SCAN+rVV10": 0.81, "optB88-vdW": 0.94, "rev-vdW-DF2": 0.81, "RPBE": 1.17}, "agreement": "The slab's 3 methods with dispersion agree on the sign, and span 0.13 eV, or 16% of r²SCAN+rVV10's value. RPBE, without dispersion, has the same sign as r²SCAN+rVV10."}], "notes": ["Where two minima follow each other on the path, the saddle between them wasn't located. They can differ in conformation or in bonding."], "states": [{"state": "the path's start", "is": "a minimum", "energy_eV": 0.0, "lengths_Å": {"Si140–C141": 1.86, "C141–Mo101": 3.62}}, {"state": "saddle 1", "is": "a saddle", "energy_eV": 2.3, "lengths_Å": {"Si140–C141": 2.69, "C141–Mo101": 2.35}, "imaginary_wavenumber_per_cm": 64, "bonded_neighbours_Å": {"Mo101": "O112 2.12, O114 2.19, C141 2.35, 10 Mo at 2.56 to 3.22", "Si140": "O114 1.61, C145 1.84, C149 1.84, H143 1.88", "C141": "H142 1.09, H144 1.10, H143 1.17, Mo101 2.35, Mo79 2.44"}, "bader_charges_e": {"Mo101": 0.63, "Si140": 2.84, "C141": -0.43}, "work_function_eV": 3.33, "dipole_e_Å": 1.44, "other_bonds_since_the_reactants": "Mo79–C141 and Si140–H143 formed"}, {"state": "intermediate 1", "is": "a minimum", "energy_eV": 1.94, "lengths_Å": {"Si140–C141": 3.42, "C141–Mo101": 2.46}, "other_bonds_since_the_reactants": "Mo79–C141 formed"}, {"state": "intermediate 2", "is": "a minimum", "energy_eV": 2.01, "lengths_Å": {"Si140–C141": 3.51, "C141–Mo101": 2.46}, "other_bonds_since_the_reactants": "Mo79–C141 formed"}, {"state": "saddle 2", "is": "a saddle", "energy_eV": 2.17, "lengths_Å": {"Si140–C141": 3.8, "C141–Mo101": 2.45}, "imaginary_wavenumber_per_cm": 328, "bonded_neighbours_Å": {"Mo101": "O112 2.08, O114 2.16, C141 2.45, 10 Mo at 2.59 to 3.21", "Si140": "O114 1.66, C145 1.85, C149 1.86", "C141": "H142 1.10, H143 1.10, H144 1.10, Mo79 2.27, Mo101 2.45"}, "bader_charges_e": {"Mo101": 0.66, "Si140": 2.48, "C141": -0.47}, "moments_muB": {"cell": 0.44, "Mo101": 0.01, "Si140": 0.38, "C141": 0.01}, "work_function_eV": 3.63, "dipole_e_Å": 1.14, "other_bonds_since_the_reactants": "Mo79–C141 formed"}, {"state": "the path's end", "is": "a minimum", "energy_eV": 0.81, "lengths_Å": {"Si140–C141": 4.27, "C141–Mo101": 2.46}, "bonded_neighbours_Å": {"Mo101": "O112 2.08, O114 2.12, C141 2.46, 10 Mo at 2.58 to 3.23", "Si140": "O114 1.74, C145 1.87, C149 1.87, Mo88 2.50", "C141": "H143 1.09, H142 1.10, H144 1.10, Mo79 2.27, Mo101 2.46"}, "bader_charges_e": {"Mo101": 0.7, "Si140": 2.17, "C141": -0.46}, "work_function_eV": 3.81, "dipole_e_Å": 0.96, "other_bonds_since_the_reactants": "Mo79–C141 and Mo88–Si140 formed"}], "positions_Å": {"saddle 1": "Mo79 -1.34 6.16 12.69; Mo101 0.33 8.09 12.76; O114 1.92 8.69 14.15; Si140 1.54 8.68 15.71; C141 -0.27 6.95 14.73; H142 0.43 6.21 15.13; H143 -0.14 7.92 15.35; H144 -1.26 6.67 15.11; C145 2.49 7.43 16.67; C149 1.19 10.31 16.49", "the path's end": "Mo79 -1.35 6.18 12.73; Mo88 2.31 10.24 12.61; Mo101 0.33 8.14 12.78; O114 1.93 8.59 14.10; Si140 2.50 9.91 15.08; C141 -0.39 6.78 14.69; H142 0.23 5.97 15.09; H143 -0.01 7.72 15.10; H144 -1.40 6.68 15.12; C145 3.86 9.37 16.23; C149 1.17 10.59 16.21"}, "notes_on_the_results": {"doubts": ["Its top has no imaginary vibration among the atoms that were moved, so it's very flat, or needs more of the face to move."]}}], "rates": {"about": "Rates are by transition-state theory, from each named method's energies on r²SCAN+rVV10's structures, with a value for each temperature. The spread is the range of the methods' logarithms. rev-vdW-DF2 and optB88-vdW are close kin, so their agreement shows little. Gases are ideal, with their translation, rigid rotation, symmetry number and spin. Estimated vibrations come from a rule of ours, which turns a gas's rigid motions into soft vibrations and is fitted to calculated ones, so their prefactors are only typical ones. On 919 calculated states, most of them outside that fit, it misses the free energy's thermal part by 12% on average (about 13-fold in a rate at 280 °C), and by far more with bulky ligands, so it's shifted to match a like calculated state where there is one. “At once” marks a constant over kT/h, about 10¹³ s⁻¹, where this theory fails and no spread is given. A reaction's rate is how fast an unreacted site is converted for good, if that were its only reaction. A product can fall back until its by-product leaves, or until a further step uses it up, which is assumed to take a second. Only the time that a site spends unreacted is counted, so a rate can exceed that step's. Tunnelling, other conformers and a weakly bound molecule's free gliding are left out, so the spread isn't the whole error. These are single steps on an ideal face, and not rates of growth.", "celsius": [150, 250, 350, 450], "reactions": [{"equation": "C₃H₉Si* → CH₃* + C₂H₆Si*", "note": "By r²SCAN+rVV10 at 350 °C its product mostly falls back, so its rate rests on the assumed further step, and would be higher if that is quicker, as when its parts move apart on the metal or one of them desorbs.", "vibrations": "estimated", "over_its_transition_state": {"log10_prefactor_per_second_at_250_C": 13.5, "arrhenius_activation_energy_eV_at_250_C": {"r²SCAN+rVV10": 2.35, "rev-vdW-DF2": 2.24, "optB88-vdW": 2.33}, "log10_rate_constant_per_second": {"r²SCAN+rVV10": [-14.5, -9.1, -5.5, -2.9], "rev-vdW-DF2": [-13.2, -8.1, -4.7, -2.1], "optB88-vdW": [-14.2, -9.0, -5.3, -2.7], "spread": [1.3, 1.0, 0.8, 0.8]}}, "log10_reverse_rate_constant_per_second": {"r²SCAN+rVV10": [-4.8, -1.3, 1.1, 2.8], "rev-vdW-DF2": [-3.6, -0.3, 1.9, 3.5], "optB88-vdW": [-3.1, 0.1, 2.2, 3.8], "spread": [1.7, 1.4, 1.1, 1.0]}, "log10_rate_of_first_reaching_its_product_per_site_per_second": {"r²SCAN+rVV10": [-14.5, -9.1, -5.5, -2.9], "rev-vdW-DF2": [-13.2, -8.1, -4.7, -2.1], "optB88-vdW": [-14.2, -9.0, -5.3, -2.7], "spread": [1.3, 1.0, 0.8, 0.8]}, "log10_rate_per_site_per_second": {"r²SCAN+rVV10": [-14.5, -9.2, -6.6, -5.7], "rev-vdW-DF2": [-13.2, -8.3, -6.6, -5.7], "optB88-vdW": [-14.2, -9.3, -7.6, -6.5], "spread": [1.3, 1.0, 1.0, 0.8]}}]}, "notes_on_the_results": {"doubts": ["In C₃H₉Si* → CH₃* + C₂H₆Si* nothing was followed to the gas. Its products lie where the path ended, which may be far above their lowest places. So the molecule may decompose nearly as fast as it crosses that top."]}, "run_times": ["r²SCAN+rVV10 relaxation, with the learned potential PET-MAD choosing the steps (161 atoms): 782 s on 16 vCPUs (Intel Xeon).", "r²SCAN+rVV10 single point, with a search for lower electronic states, 8 runs (161 atoms): 1,260 to 5,241 s each on 16 vCPUs (AMD EPYC, Intel Xeon).", "search for the step's paths with the learned potential PET-MAD and D3(BJ) (161 atoms): 3,842 s on 32 vCPUs (AMD EPYC).", "r²SCAN+rVV10 search for saddles and their ends in the DFT code, with the learned potential PET-MAD choosing the steps (161 atoms): 56,526 s on 16 vCPUs (Intel Xeon).", "r²SCAN+rVV10 search for saddles and their ends in the DFT code, with the learned potential PET-MAD choosing the steps (161 atoms): 45,706 s on 32 vCPUs (AMD EPYC).", "r²SCAN+rVV10 single point, with a search for lower electronic states, 6 runs (161 atoms): 471 to 1,492 s each on 32 vCPUs (AMD EPYC, Intel Xeon).", "rev-vdW-DF2 single point, with a search for lower electronic states (161 atoms): 743 s on 16 vCPUs (AMD EPYC).", "optB88-vdW single point, with a search for lower electronic states (161 atoms): 742 s on 16 vCPUs (AMD EPYC).", "RPBE single point, with a search for lower electronic states (161 atoms): 412 s on 16 vCPUs (AMD EPYC).", "rev-vdW-DF2 single points on 3 structures in the DFT code, with a search for lower electronic states (161 atoms): 1,552 s on 32 vCPUs (Intel Xeon).", "optB88-vdW single points on 3 structures in the DFT code, with a search for lower electronic states (161 atoms): 871 s on 32 vCPUs (AMD EPYC).", "RPBE single points on 3 structures in the DFT code, with a search for lower electronic states (161 atoms): 860 s on 32 vCPUs (AMD EPYC).", "r²SCAN+rVV10 force constants by finite differences in the DFT code, 2 runs (161 atoms): 3,811 to 3,820 s each on 16 vCPUs (AMD EPYC)."]}